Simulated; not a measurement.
{"formula": "RhAuZn", "space_group": "P6_3/mmc", "property": "Mössbauer parameters", "of": {"nucleus": "197Au"}, "method": {"name": "r²SCAN", "program": "dft", "known_error": "Those of linear gold(I) were 11 to 38% too small, and those of square-planar gold(III) up to 1.9 mm/s off, most of all where the measured one is near zero."}, "notes": ["Spin–orbit coupling is left out, which can move the gradients at and beside Au. In our tests it moved some heavy elements' by next to nothing, and Bi's in Bi₂Se₃ by over half."], "structure": {"cell": {"a": 4.381, "c": 5.369}, "sites": [["Rh", "2c", "1/3", "2/3", 0.25], ["Au", "2a", 0, 0, 0], ["Zn", "2d", "1/3", "2/3", 0.75]], "relaxed_in": "r²SCAN", "starting_structure": "a calculated one from the Alexandria database"}, "values": {"sites": {"Au": {"isomer_shift_mm_per_s": null, "quadrupole_splitting_mm_per_s": -0.38, "Vzz_1e21_V_per_m2": -3.61, "asymmetry": 0, "Vzz_axis": "along c (towards a neighbouring Au)"}}}, "ground_state": {"method": "r²SCAN", "program": "dft", "energy_above_hull_meV_per_atom": 91, "magnetic_order": "none"}, "notes_on_the_results": {"notes": ["The parameters are for atoms at rest. Velocities are for the γ ray of 77.3 keV. The splitting has the sign of eQVzz, for the ground level's tabulated quadrupole moment Q of +547 mb (Stone, IAEA, INDC(NDS)-0833, 2021).", "At Au the isomer shift comes out as +0.64 mm/s.", "By Löwdin's projections in the DFT code, Au's d orbitals hold 9.73 electrons, and dxy + dx²−y² − (dxz + dyz)/2 − dz² is +0.02, with z along the axis of Vzz. These counts move charge from anions to cations, so they compare only between sites with like neighbours, and to about 0.03 electron. A positive imbalance makes Vzz more positive, but uneven p orbitals, which aren't counted, often outweigh it.", "The isomer shift is against a source in Pt, from the density at the nucleus by a straight line that is fitted to the measured shifts of 12 sites. It misses those by nearly a fifth of their range, so the shift isn't given as a value."]}, "run_times": {"this_property": ["r²SCAN single point with electric field gradients (6 atoms, 5,415 k-points): 28 s on 4 vCPUs (Intel Xeon).", "r²SCAN single point with electric field gradients on a coarser k-mesh as a check (6 atoms, 2,700 k-points): 43 s on 4 vCPUs (Intel Xeon).", "r²SCAN single point (6 atoms, 1,089 k-points): 12 s on 4 vCPUs (AMD EPYC).", "Together these used 5.5 vCPU-minutes."]}}